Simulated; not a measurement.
{"formula": "MoMnIrSi", "space_group": "F-43m", "property": "orbital make-up of the electronic states", "method": {"name": "r²SCAN, with Löwdin's projections of the states", "program": "our DFT code", "known_error": "In our tests on 61 crystals, our DFT code and VASP agreed within 0.05 eV on a centre and 1 point on a share nine times in ten, but another choice of orbitals often changes a share by 10 to 60% of itself, and typically moves a centre by 0.1 eV, or by 0.3 for an early metal's d and 0.7 for a metal's p."}, "notes": ["Our DFT code projects the states on free atoms' orbitals, made orthogonal by Löwdin's method, and our own script averages over energy, so counts and shares are approximate.", "A shell's centre is the mean energy of the middle 80% of its filled states, over all its element's atoms, and its marks are the means around their 10% and 90% points. Its count includes its share of the bonds, so a formally empty shell has one too.", "Energies are from the Fermi level, and states are counted down to −12 eV, or −17 for Mo 4d and Si 3p. A shell may have gaps between its marks, so its centre is a mean and needn't be a level. Weight in a distant band can pull a mark far out, and the centre too.", "Densities of states are of both spins, and are converged to about 5%, except beside narrow peaks and in dips. Those at the Fermi level are averaged over about 0.1 eV, so beside a steep edge they take in its tail.", "The rest of the states lies in shells that aren't named, such as most elements' outer s, or in no orbital, as between the atoms. Most metals' empty p shells aren't projected on, so their neighbours' counts and shares take in part of that weight.", "These states are calculated without spin–orbit coupling, which would split Ir 5d.", "The remaining notes are on the crystal's structure and ground state.", "r²SCAN can give a metal moments that are too large, or that the real one lacks, and can choose the wrong order."], "values": {"filled_shells": {"Mo 4d": {"electrons_per_atom": 5.6, "centre_eV": -2.71, "lower_mark_eV": -6.3, "upper_mark_eV": -0.7}, "Mn 3d": {"electrons_per_atom": 5.6, "centre_eV": -2.8, "lower_mark_eV": -5.2, "upper_mark_eV": -1.2}, "Ir 5d": {"electrons_per_atom": 8.0, "centre_eV": -3.75, "lower_mark_eV": -6.0, "upper_mark_eV": -1.3}, "Si 3p": {"electrons_per_atom": 2.9, "centre_eV": -4.86, "lower_mark_eV": -7.1, "upper_mark_eV": -1.7}}, "states_at_the_fermi_level_per_eV_per_atom": 0.27, "mean_states_per_eV_per_atom_in_ranges_from_the_fermi_level": {"−1.5 to 0 eV": 0.71, "−0.3 to 0 eV": 0.26, "0 to 0.3 eV": 0.28, "0 to 1.5 eV": 0.47}, "shares_at_the_fermi_level_percent": {"Mo 4d": 50, "Ir 5d": 24, "Mn 3d": 12, "Si 3p": 7, "the rest": 6}, "states_at_the_fermi_level_per_eV_per_atom_of_its_element": {"Mo 4d": 0.54, "Mn 3d": 0.13, "Ir 5d": 0.26, "Si 3p": 0.079}}, "structure": {"cell": {"a": 5.986}, "sites": [["Mo", "4a", 0, 0, 0], ["Mn", "4c", 0.25, 0.25, 0.25], ["Ir", "4b", 0.5, 0.5, 0.5], ["Si", "4d", 0.75, 0.75, 0.75]], "relaxed_in": "r²SCAN", "starting_structure": "a calculated one from the Alexandria database"}, "ground_state": {"method": "r²SCAN", "program": "our DFT code", "energy_above_hull_meV_per_atom": 96, "magnetic_order": "ferrimagnetic"}, "notes_on_the_results": {"notes": ["Within 1.5 eV of the Fermi level the density of states, per eV and atom and averaged over about 0.1 eV, is highest (1.48) at the lower end of that range. Within 1.5 eV of the Fermi level it is lowest (0.25) at −0.20 eV."]}, "run_times": {"this_property": ["Our DFT code, r²SCAN single point with density of states (4 atoms, 10×10×10 k-mesh, 19×19×19 k-mesh for the density of states, spin-polarised): 55 s on 4 vCPUs (Intel Xeon)."]}}